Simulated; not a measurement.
{"formula": "RbV(HPO3)2", "space_group": "Cmc2_1", "property": "magnetic ordering temperature, exchange couplings and magnons", "method": {"name": "r²SCAN+U (U = 1 eV on V) fit to collinear orders' energies, with a classical Monte Carlo", "program": "The DFT code and UppASD 6.0.2", "known_error": "On oxides and fluorides with a U it was mostly too low, and came within a quarter of the measured ordering temperature for 7 of 9 in our first test but only 1 of 11 in a second, where it gave 0.1 to 2 times the measured one, and it was far too high for a ferromagnetic iodide."}, "notes": ["These values belong to the calculated collinear order, which may well not be the real one, and another order would have others.", "The couplings are from the energies of collinear orders, with the relaxed crystal held. 14 runs were made, in cells of up to 48 atoms. The k-meshes have 15 to 30 points.", "The model leaves out anisotropy, which can hold a collinear order against a small gain.", "The Curie–Weiss temperature is much rougher than an ordering temperature, and can have the wrong sign where couplings compete.", "A coupling's neighbours are the number of such pairs that an atom of its first site has, on average.", "With the same couplings, quantum spins S would have mean-field and Curie–Weiss temperatures (S + 1)/S times as large as these classical ones.", "With a U the couplings and magnons may still be too strong. Classical spins order too low, which can hide that in the temperature.", "The remaining notes are on the crystal's structure and ground state.", "In our tests on oxides, the gap in r²SCAN with a U missed measured ones by 0.5 eV on average, and was about as often too wide as too narrow.", "r²SCAN+U can choose the wrong magnetic order, or give one to a crystal that really has none.", "With a U, an order of the d orbitals can distort a crystal far more than it really does."], "caution": "Some of these results are doubtful; see the notes after them.", "values": {"curie_temperature_K": null, "mean_field_temperature_K": null, "curie_weiss_temperature_K": -2.4, "model_keeps_the_order": false, "magnon_bandwidth_meV": null, "mean_spins_with_what_they_induce_μB": {"V": 2.0}, "chief_couplings": [{"pair": "V–V", "distance_Å": 5.33, "neighbours": 2, "J_meV": -0.32}, {"pair": "V–V", "distance_Å": 5.38, "neighbours": 4, "J_meV": 0.01}, {"pair": "V–V", "distance_Å": 7.06, "neighbours": 4, "J_meV": 0.0}, {"pair": "V–V", "distance_Å": 7.09, "neighbours": 2, "J_meV": 0.0}, {"pair": "V–V", "distance_Å": 8.87, "neighbours": 4, "J_meV": 0.0}]}, "structure": {"cell": {"a": 5.333, "b": 9.34, "c": 12.702}, "sites": [["Rb", "4a", 0, 0.1642, 0], ["V", "4a", 0, 0.1682, 0.2944], ["H", "4a", 0, 0.1671, 0.5598], ["H", "4a", 0, 0.498, 0.7391], ["P", "4a", 0, 0.1661, 0.6702], ["P", "4a", 0, 0.4977, 0.8486], ["O", "4a", 0, 0.0095, 0.7011], ["O", "4a", 0, 0.3476, 0.3879], ["O", "8b", 0.2354, 0.4177, 0.8868], ["O", "8b", 0.2377, 0.2461, 0.7015]], "relaxed_in": "r²SCAN+U (U = 1 eV on V)", "starting_structure": "a calculated one from the Materials Cloud three-dimensional crystals database, as copied in the data set Massive Atomic Diversity"}, "ground_state": {"method": "r²SCAN+U", "program": "dft", "energy_above_hull_meV_per_atom": 0, "magnetic_order": "ferromagnetic", "kind_of_order_is_decided_in_this_method": false}, "notes_on_the_results": {"notes": ["They are fitted to E = −Σ J e·e over pairs of unit vectors, so a positive J favours parallel spins. There are 5 couplings, out to 8.9 Å, which take in those of longer bonds. The fit misses the energies by 0.00 meV per spin, where those energies span 0.68 meV per spin. One of the orders lies 0.63 meV per spin below the calculated order.", "All of one atom's couplings add up to: V −0.62 meV.", "Cooled in UppASD, the model ends in a spiral or canted state, 0.63 meV per spin below this order. In that state the V–V pairs at 5.33 Å that are parallel in this order have a mean cosine of −1.00, and the V–V pairs at 5.38 Å that are parallel in this order have a mean cosine of 0.00.", "In a classical Monte Carlo (UppASD) the cooled state orders at 0.14 K, against 2.5 K in mean field. Since that state isn't the collinear order that was calculated, neither of its temperatures is given as a value. Its couplings of over a twentieth of the strongest join the spins only into chains. The Monte Carlo's figure then rests on what little holds the order together, and on the shape of the sample that was simulated, so it isn't given as a value. Whether and where the real crystal orders would also depend on quantum fluctuations and on the anisotropy, which is left out.", "The remaining notes are on the crystal's structure and ground state.", "The crystal's relaxation began in space group P6_3mc with 24 atoms in the primitive cell, and didn't keep that symmetry.", "The magnetic order is undecided, since the lowest states are too close to rank with confidence.", "The gap depends on the order: in r²SCAN+U and on the same k-points, another state, with opposed spins and no net moment, has a gap that is 0.32 eV wider."]}, "run_times": {"this_property": ["r²SCAN+U single point, 2 runs (24 atoms, 30 k-points, spin-polarised): 36 s each on 4 vCPUs (AMD EPYC).", "r²SCAN+U single point, 12 runs (48 atoms, spin-polarised): from 18 s (16 k-points) to 47 s (15 k-points) on 16 vCPUs (AMD EPYC), summing to 5.5 min.", "UppASD, classical Heisenberg Monte Carlo temperature scan with the model's ground state (2 spins and 16 couplings per cell, supercells of some thousands of spins): 17 s on 16 vCPUs (Intel Xeon).", "Together these used 98 vCPU-minutes."]}}